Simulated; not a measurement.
{"formula": "Sc2Mn3Co", "space_group": "Cmcm", "property": "magnetic ordering temperature, exchange couplings and magnons", "method": {"name": "r²SCAN linear response, with a classical Monte Carlo", "program": "The DFT code and UppASD 6.0.2"}, "notes": ["The spins are turned slightly, with all the electrons free to relax, and the energy is mapped on E = −Σ J e·e over pairs of unit vectors, so a positive J favours parallel spins.", "The model leaves out anisotropy, which can hold a collinear order against a small gain.", "The Curie–Weiss temperature is much rougher than an ordering temperature, and can have the wrong sign where couplings compete.", "A coupling's neighbours are the number of such pairs that an atom of its first site has, on average.", "An element's sites are numbered as they come in the structure.", "The remaining notes are on the crystal's structure and ground state.", "r²SCAN puts the magnetic metals Cr, Fe and Co too low in energy beside many of their compounds, so one that has been made can seem unstable, most of all where that element is among its competing phases.", "A non-collinear magnetic order, of which none was calculated, may be lower.", "r²SCAN can give a metal moments that are too large, or that the real one lacks, and can choose the wrong order.", "r²SCAN's large moments on Mn made several metals' volumes over 5% too large in our tests."], "caution": "Some of these results are doubtful; see the notes after them.", "values": {"curie_temperature_K": null, "mean_field_temperature_K": null, "curie_weiss_temperature_K": -1030, "model_keeps_the_order": false, "magnon_bandwidth_meV": null, "mean_spins_with_what_they_induce_μB": {"Mn2": 2.5, "Mn1": 2.98, "Co": 0.43}, "chief_couplings": [{"pair": "Mn2–Mn1", "distance_Å": 2.52, "neighbours": 1, "spins": "opposed", "J_meV": -142.4}, {"pair": "Mn2–Mn1", "distance_Å": 2.52, "neighbours": 1, "spins": "opposed", "J_meV": -76.2}, {"pair": "Mn2–Co", "distance_Å": 2.54, "neighbours": 2, "spins": "parallel", "J_meV": 38.2}, {"pair": "Mn1–Co", "distance_Å": 2.55, "neighbours": 2, "spins": "opposed", "J_meV": 48.6}, {"pair": "Mn2–Mn2", "distance_Å": 2.59, "neighbours": 1, "spins": "parallel", "J_meV": 15.6}, {"pair": "Mn2–Mn2", "distance_Å": 2.67, "neighbours": 1, "spins": "parallel", "J_meV": 18.1}, {"pair": "Mn2–Mn2", "distance_Å": 4.29, "neighbours": 2, "spins": "parallel", "J_meV": 11.2}, {"pair": "Mn2–Mn2", "distance_Å": 4.38, "neighbours": 2, "spins": "parallel", "J_meV": 21.3}, {"pair": "Mn2–Mn2", "distance_Å": 5.03, "neighbours": 2, "spins": "parallel", "J_meV": -11.8}, {"pair": "Mn2–Mn2", "distance_Å": 5.03, "neighbours": 2, "spins": "parallel", "J_meV": -1.2}, {"pair": "Co–Co", "distance_Å": 4.16, "neighbours": 2, "spins": "parallel", "J_meV": 4.7}]}, "structure": {"cell": {"a": 5.262, "b": 8.579, "c": 8.326}, "sites": [["Sc", "8f", 0, 0.3337, 0.0614], ["Mn", "4c", 0, 0.8277, 0.25], ["Mn", "8g", 0.2458, 0.079, 0.25], ["Co", "4a", 0, 0, 0]], "relaxed_in": "r²SCAN", "starting_structure": "a calculated one from the Open Quantum Materials Database"}, "ground_state": {"method": "r²SCAN", "program": "dft", "energy_above_hull_meV_per_atom": 33, "magnetic_order": "ferrimagnetic", "kind_of_order_is_decided_in_this_method": false}, "notes_on_the_results": {"notes": ["In this calculation it is a metal. The moment on Sc (0.43 μB) counts as induced, and not as a spin. Induced moments are by Hirshfeld's partitioning.", "All of one atom's couplings add up to: Mn2 +332, Mn1 +338, Co +43.3 meV. In such a sum each counts as positive where it favours this order. The model fades them out between 12 and 24 Å, and each sum is of the faded ones, though the chief couplings are given whole. In the model, parallel spins lie 168 meV per spin above this order, with the structure held.", "Cooled in UppASD, the model ends in a spiral or canted state, 4.7 meV per spin below this order. That gain is 3.5% of the cooled state's energy. In that state the Mn2–Co pairs at 2.54 Å that are parallel in this order have a mean cosine of +0.62, and the Mn1–Co pairs at 2.55 Å that are opposed in this order have a mean cosine of +0.04.", "In a classical Monte Carlo (UppASD) the cooled state orders at 566 K, against 1310 K in mean field. Since that state isn't the collinear order that was calculated, neither of its temperatures is given as a value. Couplings from small turns may not hold so far from the calculated order, so they suggest only that turning some spins would lower it. Pairs with the small moments of Co carry 29% of the couplings. Such moments change their size as they turn, which the model leaves out, so the temperatures are rough. In a ferrimagnet the Curie–Weiss temperature describes only the susceptibility far above the transition, and says little about the transition itself.", "The response is on a k-mesh of 500 points, with a smearing of 0.1 eV.", "A metal's distant couplings converge slowly. In our test on 142 metals of up to 16 atoms, by the force theorem, a k-mesh 1.5 times as fine, with the couplings faded out by 36 Å, changed the mean-field temperature by a median 1%. It changed those stiffnesses and magnon speeds that we would give as values by a median 3%, and one in ten by over 14%, and it reversed the order's stability against small turns in 9 of the metals.", "The remaining notes are on the crystal's structure and ground state.", "The crystal's relaxation began in space group P6_3/mmc with 12 atoms in the primitive cell, and didn't keep that symmetry.", "The magnetic order is undecided, since the runs disagree on how the lowest states rank."]}, "run_times": {"this_property": ["r²SCAN single point (12 atoms, 96 k-points, spin-polarised, light settings): 17 s on 4 vCPUs (AMD EPYC).", "r²SCAN single point with exchange couplings (12 atoms, 500 k-points, spin-polarised): 14 min on 16 vCPUs (Intel Xeon).", "UppASD, classical Heisenberg Monte Carlo temperature scan with the model's ground state (8 spins and 9,838 couplings per cell, supercells of some thousands of spins): 12 min on 4 vCPUs (AMD EPYC).", "Together these used 4.4 vCPU-hours."]}}